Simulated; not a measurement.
{"formula": "MgV4O10", "space_group": "P-1", "property": "refractive index and optical absorption", "method": {"name": "r²SCAN+U by independent particles, moved to HSE06's gap, without excitons, local fields, phonons or spin–orbit coupling", "program": "dft", "known_error": "We have no test on magnets, and in our tests on 54 other crystals with direct gaps over 1.2 eV, it missed the refractive index measured below the gap by 3% on average."}, "notes": ["In a magnet one shift for all transitions is crude, and those within an ion's own shell, which colour many such crystals, are missing.", "The onsets share the error of HSE06's gap. In our tests on seven magnetic oxides of Ti or V, HSE06's gap was 0.9 to 2.2 eV wider than the measured one.", "The remaining notes are on the crystal's structure and ground state.", "r²SCAN+U can choose the wrong magnetic order, or give one to a crystal that really has none.", "A U can give moments to a compound with one d electron that really has none, as it does the metal SrVO₃, and VO₂, whose ions really pair."], "caution": "The crystal's structure or ground state is in some doubt; see the notes after the results.", "values": {"refractive_index_at_long_wavelengths": 2.03, "electronic_permittivity": 4.12, "refractive_index_at_589_nm": 2.11, "refractive_index_at_589_nm_by_polarisation": {"at 21° from b": 1.99, "at 38° from c": 2.09, "at 53° from c": 2.23}, "birefringence_at_long_wavelengths": 0.191, "birefringence_at_589_nm": 0.235, "abbe_number": 16, "onset_of_direct_absorption_at_1_per_μm_eV": 3.25, "onset_above_band_gap_eV": 0.02, "onset_of_direct_absorption_at_10_per_μm_eV": 3.38, "direct_absorption_at_589_nm_per_μm": 0, "efficiency_of_an_ideal_solar_cell_0.5_μm_thick_by_direct_absorption_percent": 2.5}, "structure": {"cell": {"a": 5.635, "b": 5.803, "c": 6.577, "alpha": 91.97, "beta": 103.93, "gamma": 103.05}, "sites": [["Mg", "1a", 0, 0, 0], ["V", "2i", 0.1628, 0.5525, 0.2785], ["V", "2i", 0.3941, 0.658, 0.8359], ["O", "2i", 0.0067, 0.251, 0.7813], ["O", "2i", 0.0582, 0.7199, 0.8083], ["O", "2i", 0.295, 0.574, 0.5392], ["O", "2i", 0.3834, 0.1031, 0.1328], ["O", "2i", 0.3946, 0.5749, 0.1287]], "relaxed_in": "r²SCAN+U (U = 1 eV on V)", "starting_structure": "a calculated one from the Materials Project"}, "ground_state": {"method": "r²SCAN+U", "program": "dft", "energy_above_hull_meV_per_atom": 30, "magnetic_order": "antiferromagnetic"}, "notes_on_the_results": {"notes": ["Every transition is moved up by 1.35 eV, which makes the least direct gap 3.25 eV, as in HSE06. That is also its band gap, to within 0.02 eV.", "The transition across r²SCAN+U's least direct gap is weak: its Kane energy 2|p|²/m is 0.03 eV, as a mean over polarisations. The first transition at that point whose mean Kane energy is 1 eV or more lies 3.00 eV higher.", "Some polarisation reaches 1 per μm at 3.25 eV, and at 3.40 eV all of them do, a spread of 0.15 eV. The first polarisation lies at 43° from a and the last at 10° from b, 89° apart.", "Up to 10 eV, the mean ε₂, smoothed, has peaks of 1.7 at 3.7 eV, 4.6 at 5.7 eV, 5.2 at 6.5 eV and 5.0 at 9.2 eV.", "The remaining notes are on the crystal's structure and ground state.", "The crystal's relaxation moved far from the starting structure.", "The crystal's relaxation began in space group P1 with 15 atoms in the primitive cell, and ended within 0.03 Å of the higher symmetry of space group P-1.", "Another structure of this formula, one from the Materials Project in space group P-1 too but with its atoms arranged differently, lies 10 meV per atom below the crystal."]}, "run_times": {"this_property": ["HSE06 single point with band energies (30 atoms, 24 k-points, bands at 6 k-points, spin-polarised): 98 s on 16 vCPUs (AMD EPYC).", "r²SCAN+U single point with independent-particle optics, 2 runs (30 atoms, 120 k-points, spin-polarised): 78 s (1 k-point for the optics, 83 empty bands) and 32 min (128 empty bands) on 16 vCPUs (AMD EPYC).", "Together these used 9.3 vCPU-hours."]}}